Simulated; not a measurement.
{"series": "Al(CH3CH(CH2)CH3)2(EtCp)* (CH3CH(CH2)CH3 is isobutyl, C4H9) (EtCp is ethylcyclopentadienyl, C7H9), on the clean faces of conductors", "what_changes": "the face", "about": "These values are gathered from the members' own records, and the series may have further members that aren't given here. A pair of members is compared in the methods that have both. The methods disagree on it if two put it in opposite orders, each by more than any stated margin, and it's otherwise too close to tell if one is within that margin. Signs are counted likewise. A percentage is null where the mean size is within the margin. Agreement between methods doesn't show that they're right.", "quantities": [{"quantity": "the energy of Al(CH3CH(CH2)CH3)2(EtCp)(g) → Al(CH3CH(CH2)CH3)2(EtCp)*, in eV", "methods_and_checks": ["Plane-wave PAW DFT. rev-vdW-DF2 made the structures and vibrations, from starts that learned potentials proposed, and r²SCAN+rVV10, optB88-vdW and RPBE are single points on those structures. optB88-vdW is close kin to rev-vdW-DF2, so their agreement shows little, and RPBE has no dispersion, so it binds large fragments too weakly. A star marks what is adsorbed. Each fragment is alone in its cell on a clean face, where a film that grows is crowded and rough. Energies are electronic, with no zero-point energy unless they say so. Against 9 binding energies of H, O and small molecules on Ru, Rh and Ir, derived from measurements, the mean absolute error was 0.33 eV (29% of the mean size) in rev-vdW-DF2, 0.49 (43%) in r²SCAN+rVV10, 0.33 (29%) in optB88-vdW and 0.29 (25%) in RPBE. In rev-vdW-DF2, all of them were too strong. RPBE's error is mostly that of NH₃ and two alkanes, which it binds too weakly or not at all. In rev-vdW-DF2, 7 differences between them of over 0.2 eV (0.61 on average) were 25% off, and 100% had the right sign. So rev-vdW-DF2 missed our pass mark (0.2 eV and 25%, with differences under 50% off and 85% right in sign). Trends between faces are barely tested. No measured case had a halogen, a precursor or a large ligand, or was on Mo or a compound. In all 26 whole reactions that were checked against tabulated enthalpies (of metal halides, carbonyls and RuO₄), all four methods put the way from the gaseous precursor to the film too far uphill, by a mean 1.6 to 1.9 eV a molecule (47% to 57% of the mean size). Their spread doesn't show this error, and how it's shared among the steps is unknown."], "members": [{"member": "CoAl(110)", "note": "It has a ring that lies on the slab, and holds its Al by only one carbon, so it's well on the way to splitting.", "rev-vdW-DF2": -3.3, "r²SCAN+rVV10": -3.84, "optB88-vdW": -3.07, "RPBE": -0.25}, {"member": "IrAl(110)", "note": "It has a ring that lies on the slab, and holds its Al by only one carbon, so it's well on the way to splitting.", "rev-vdW-DF2": -3.36, "r²SCAN+rVV10": -3.97, "optB88-vdW": -3.11, "RPBE": -0.51}, {"member": "NiAl(100)", "note": "It is 0.44 eV higher in rev-vdW-DF2 in the lowest pose found with no bond past the usual limit. It has a ring that lies on the slab, and holds its Al by only one carbon, so it's well on the way to splitting. In DFT 1 of its 6 starts didn't stay whole, and the lowest of those became Al(CH3CH(CH2)CH3)(EtCp)* + CH3CH(CH2)CH3*, so this minimum may be a high and short-lived one, whose energy is no guide to how strongly the face binds it.", "rev-vdW-DF2": -2.91, "r²SCAN+rVV10": -2.96, "optB88-vdW": -3.1, "RPBE": -0.51}, {"member": "NiAl(110)", "note": "In DFT 3 of its 5 starts didn't stay whole, and the lowest of those became Al(CH3CH(CH2)CH3)2* + (EtCp)*, so this minimum may be a high and short-lived one, whose energy is no guide to how strongly the face binds it.", "rev-vdW-DF2": -1.23, "r²SCAN+rVV10": -1.29, "optB88-vdW": -1.4, "RPBE": 0.87}, {"member": "Ni₂Al₃(10-11)", "note": "It has a ring that lies on the slab, and holds its Al by only one carbon, so it's well on the way to splitting.", "rev-vdW-DF2": -2.16, "r²SCAN+rVV10": -2.24, "optB88-vdW": -2.29, "RPBE": -0.19}, {"member": "RuAl(100)", "note": "It has a ring that lies on the slab, and holds its Al by only one carbon, so it's well on the way to splitting.", "rev-vdW-DF2": -1.98, "r²SCAN+rVV10": -1.87, "optB88-vdW": -2.12, "RPBE": 0.08}, {"member": "RuAl(110)", "note": "It has a ring that lies on the slab, and holds its Al by only one carbon, so it's well on the way to splitting. In DFT 1 of its 4 starts didn't stay whole, and the lowest of those became Al(CH3CH(CH2)CH3)2* + (EtCp)*, so this minimum may be a high and short-lived one, whose energy is no guide to how strongly the face binds it.", "rev-vdW-DF2": -3.56, "r²SCAN+rVV10": -3.98, "optB88-vdW": -3.38, "RPBE": -0.46}], "agreement": {"margin": 0.05, "all methods but RPBE": {"on_each_member's_sign": {"agree": 7, "disagree": 0}, "on_each_pair's_order": {"agree": 17, "disagree": 0, "too_close_to_tell": 4}}, "all methods": {"on_each_member's_sign": {"agree": 5, "disagree": 2}, "on_each_pair's_order": {"agree": 16, "disagree": 1, "too_close_to_tell": 4}}, "r²SCAN+rVV10 against rev-vdW-DF2": {"on_each_member's_sign": {"agree": 7, "disagree": 0}, "on_each_pair's_order": {"agree": 20, "disagree": 0, "too_close_to_tell": 1}, "mean_difference": -0.236, "mean_absolute_difference_as_percent_of_the_mean_size": 10.1, "mean_absolute_difference_in_changes_between_members_as_percent_of_their_mean_size": 32.1}, "optB88-vdW against rev-vdW-DF2": {"on_each_member's_sign": {"agree": 7, "disagree": 0}, "on_each_pair's_order": {"agree": 18, "disagree": 0, "too_close_to_tell": 3}, "mean_difference": 0.00429, "mean_absolute_difference_as_percent_of_the_mean_size": 7.0, "mean_absolute_difference_in_changes_between_members_as_percent_of_their_mean_size": 22.4}, "RPBE against rev-vdW-DF2": {"on_each_member's_sign": {"agree": 5, "disagree": 2}, "on_each_pair's_order": {"agree": 17, "disagree": 1, "too_close_to_tell": 3}, "mean_difference": 2.5, "mean_absolute_difference_as_percent_of_the_mean_size": 94.8, "mean_absolute_difference_in_changes_between_members_as_percent_of_their_mean_size": 56.2}}}]}